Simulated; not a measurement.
{"formula": "Yb2V2O7", "space_group": "Fd-3m", "property": "relaxed structure and formation energy", "method": {"name": "r²SCAN+U (U = 1 eV on V)", "program": "our DFT code", "known_error": "On oxides and halides with a U in our tests, it missed measured formation enthalpies by 0.03 eV per atom and volumes by 1% on average."}, "notes": ["One compound that might be among its lowest competing phases, Yb₂V₃O₉ (structure by analogy, space group P1, with 28 atoms in its primitive cell), went uncalculated, so the energy above the hull may be too low.", "The values with spin–orbit coupling rest on a further run, with no atom moved and the spins started along c. All the others leave it out. In our tests on six compounds, our DFT code and VASP differed by 0.01 eV per atom on average in the coupling's effect on the formation energy.", "The hull is built from a list of measured and predicted phases of these elements, in the same method. Most of those were relaxed by a learned potential and then loosely by DFT, which in a few left the potential's cell as it was.", "The energies of the metals with a U, and of O₂, F₂ and Cl₂, each have a shift that is fitted to measured formation enthalpies.", "A label such as O1 counts that element's sites, in the structure's order.", "The formation energy is relative to fcc Yb, V's fitted energy and O₂'s fitted energy.", "A real form can lie above another if it is made at high pressure or temperature. DFT can also misrank two forms, as r²SCAN puts rutile above anatase, and hcp Co above bcc.", "r²SCAN binds trivalent Yb too weakly, by about 0.6 eV for each Yb atom beyond its usual error, and divalent YbCl₂ by 0.4, in our tests against measurement. It also puts Yb's filled 4f levels too high, which narrows the gap of a compound of divalent Yb or closes it.", "r²SCAN+U can choose the wrong magnetic order, or give one to a crystal that really has none."], "caution": "Some of these results are doubtful; see the notes after them.", "values": {"formation_energy_eV_per_atom": -3.02, "energy_above_hull_meV_per_atom": 23, "band_gap_eV": 0.0, "states_at_fermi_level_per_eV_per_atom": 0.55, "unenhanced_sommerfeld_coefficient_mJ_per_K2_per_mol_of_atoms": 1.29, "density_g_per_cm3": 7.62, "volume_Å3_per_atom": 11.1, "magnetic_order": "ferrimagnetic", "kind_of_order_is_decided_in_this_method": false, "net_moment_μB_per_formula_unit": 0.0, "formation_energy_with_spin_orbit_eV_per_atom": -3.001, "band_gap_with_spin_orbit_eV": 0.0, "states_at_fermi_level_with_spin_orbit_per_eV_per_atom": null, "dimensions_of_bonding": 3, "is_polar": false, "nearest_neighbours_Å": {"V–O": 1.93, "Yb–O": 2.15}, "neighbours": {"Yb": "8 O (2 at 2.15 and 6 at 2.43 Å, the nearest two 180° apart)", "V": "6 O at 1.93 Å [VO₆ octahedron, angles 83 to 97°]", "O1": "4 Yb at 2.15 Å", "O2": "2 V at 1.93 Å (131° apart) and 2 Yb at 2.43 Å"}, "shortest_distances_of_other_pairs_Å": {"Yb–Yb": 3.51, "Yb–V": 3.51, "V–V": 3.51}, "lowest_mixture_of_other_formulas": [{"formula": "YbVO4", "space_group": "I4_1/amd", "share_of_atoms": 0.545, "formation_energy_eV_per_atom": -2.997, "structure_is_from": "the Materials Project"}, {"formula": "YbVO3", "space_group": "Pnma", "share_of_atoms": 0.455, "formation_energy_eV_per_atom": -3.098, "structure_is_from": "the Materials Project"}], "energy_above_that_mixture_meV_per_atom": 23}, "measured": ["The measured magnetic order of its V atoms is ferromagnetic, with non-collinear order of Yb below 15 K, by magnetic susceptibility and neutron scattering, on a single crystal (Dun et al., Physical Review B, 2015).", "The measured net moment is 5.3 ± 0.1 μB per formula unit, at 4.2 K, by bulk magnetic measurements (Soderholm et al., Journal of Solid State Chemistry, 1980). In Yb the orbital moment adds to the spin and is the larger, so the measured moment can't be compared with a calculated spin, and any nearness of the two is chance.", "The measured Curie temperature of its V atoms is 70 K, by magnetic susceptibility and neutron scattering, on a single crystal (Dun et al., Physical Review B, 2015).", "A real order can be non-collinear, or repeat over a longer distance than any of the few arrangements that are calculated.", "A measured moment includes the orbital part, which a calculation without spin–orbit coupling leaves out.", "Measured: net moment 0.482 μB/atom (give or take 0.1, at 4.2 K, by bulk magnetic measurements).", "Measured: saturation moment per atom 0.487 μB (pyrochlore, 4.2 K, fields up to 1.5 T)."], "structure": {"origin_choice": 2, "cell": {"a": 9.922}, "sites": [["Yb", "16c", 0, 0, 0], ["V", "16d", 0.5, 0.5, 0.5], ["O", "8a", 0.125, 0.125, 0.125], ["O", "48f", 0.419, 0.125, 0.125]], "relaxed_in": "r²SCAN+U (U = 1 eV on V)", "before_relaxation": {"source": "a calculated one from the Materials Project", "space_group": "Fd-3m", "origin_choice": 2, "cell": {"a": 10.025}, "sites": [["Yb", "16c", 0, 0, 0], ["V", "16d", 0.5, 0.5, 0.5], ["O", "8a", 0.125, 0.125, 0.125], ["O", "48f", 0.434, 0.125, 0.125]]}}, "notes_on_the_results": {"notes": ["DFT reaches this structure both by itself and after a learned potential has taken the relaxation's first steps. No distortion of lower symmetry was looked for, except any that an order of spins or orbitals brings, so the crystal may be unstable against one.", "The states at the Fermi level are averaged over about 0.1 eV. Its bands overlap so little that this average may be what gives it most of them, so they and the Sommerfeld coefficient are only rough.", "Through its 8 O, Yb shares edges with 6 Yb and 6 V. Through its 6 O, V shares edges with 6 Yb, and corners with 6 V (V–O–V 131°).", "Another structure of this formula, one built by analogy with a form of Ca₂V₂O₇, in space group P-1, lies 12 meV per atom below the crystal. That structure has a formation energy of −3.032 eV per atom and 12.8 Å³ per atom, and is listed with 22 atoms in its primitive cell. On its own mesh of k-points, that structure's gap is zero in r²SCAN+U (a full calculation may find another magnetic order, and a gap that differs by about 1 eV).", "The relaxed crystal is itself among the listed phases, one from the Materials Project, and the Materials Project or the COD lists a sample in its space group.", "The magnetic order is undecided, since the lowest states are too close to rank with confidence.", "Occupations of the d shells' natural orbitals, out of 1 for each spin, with U = 1 eV on V: V, majority 0.95, 0.36 × 2, 0.19 × 2 and minority 0.31 × 2, 0.16 × 2, 0.10.", "The electrons with a U may settle in several states, and this is the lowest that a search found in this cell.", "Any gap is under 0.05 eV, as the valence and conduction bands touch or nearly do. They are at most 0.03 eV apart.", "The crystal comes out as a metal with its U, which suits insulators: a U favours moments, and an order of charges or orbitals that would open a gap can be missed.", "No value is given for the states at the Fermi level with spin–orbit coupling, since the states vary too steeply with energy there for an average to describe them."]}, "run_times": {"relaxation_and_ground_state": ["Our DFT code, r²SCAN+U single point, 18 runs (22 atoms): from 37 s (5×5×5 k-mesh, light settings) to 8.2 min (3×3×3 k-mesh, spin-polarised, light settings) on 4 vCPUs (AMD EPYC), summing to 42 min.", "Our DFT code, r²SCAN+U single point, 25 runs (spin-polarised): from 39 s to 14 min (both of those: 22 atoms, 5×5×5 k-mesh, light settings) on 16 vCPUs (AMD EPYC), summing to 1.9 h.", "Our DFT code, r²SCAN+U single point (44 atoms, 216 k-points, spin-polarised): 26 min on 32 vCPUs (Intel Xeon).", "Our DFT code, r²SCAN+U search for the lowest filling of the orbitals, 3 runs (22 atoms, 2×2×2 k-mesh, spin-polarised, light settings): 27 s to 15 min each on 4 vCPUs (AMD EPYC), summing to 16 min.", "Our DFT code, r²SCAN+U relaxation, 5 runs (22 atoms, spin-polarised): from 48 s (6×6×6 k-mesh, 2 steps) to 14 min (4×4×4 k-mesh, 5 steps) on 16 vCPUs (AMD EPYC), summing to 19 min.", "Our DFT code, r²SCAN+U relaxation, with its SCF unconverged (22 atoms, 4×4×4 k-mesh, spin-polarised): 2.2 min on 16 vCPUs (AMD EPYC).", "Our DFT code, r²SCAN+U single point with band energies, 2 runs (22 atoms, 432 k-points, spin-polarised): 42 s (bands at 46 k-points) and 53 s (bands at 6 k-points) on 16 vCPUs (AMD EPYC).", "Our DFT code, r²SCAN+U single point with density of states (22 atoms, 4×4×4 k-mesh, 8×8×8 k-mesh for the density of states, spin-polarised): 29 s on 16 vCPUs (AMD EPYC).", "Our DFT code, r²SCAN+U+SOC single point with density of states (22 atoms, 4×4×4 k-mesh, 8×8×8 k-mesh for the density of states): 19 min on 16 vCPUs (AMD EPYC).", "Together these used 59 vCPU-hours."]}}